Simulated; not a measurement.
{"formula": "Y8As3NSe4", "space_group": "R-3m", "property": "plasma frequency and Fermi velocity", "method": {"name": "r²SCAN", "program": "The DFT code and BoltzTraP2 26.3.1", "known_error": "In our tests on 28 metals, its plasma frequencies missed the measured ones by 13% in the median and were mostly too high, most of all in the magnets Fe and FeSn, at 1.7 and 2.6 times the measured."}, "notes": ["BoltzTraP2 interpolated the bands from 417 irreducible k-points. The sums over the Fermi surface are at 300 K, without spin–orbit coupling. The plasma frequency is Drude's, unscreened. All electrons are taken to have one mean free path λ, which isn't calculated. Correlations that make electrons heavier are left out."], "values": {"plasma_frequency_eV": 3.41, "rms_fermi_velocity_1e5_m_per_s": 5.74, "resistivity_times_mean_free_path_1e-16_ohm_m2": 25.6, "lowest_plasma_frequency_eV": 3.09, "highest_plasma_frequency_eV": 3.56, "resistivity_times_mean_free_path_along_best_axis_1e-16_ohm_m2": 23.7, "resistivity_times_mean_free_path_along_worst_axis_1e-16_ohm_m2": 30.4}, "structure": {"cell": {"a": 8.014, "c": 19.927}, "sites": [["Y", "6c", 0, 0, 0.246], ["Y", "18h", 0.154, 0.846, 0.5735], ["As", "9d", 0.5, 0, 0.5], ["N", "3b", 0, 0, 0.5], ["Se", "3a", 0, 0, 0], ["Se", "9e", 0.5, 0, 0]], "relaxed_in": "r²SCAN", "starting_structure": "a calculated one from the Alexandria database"}, "ground_state": {"method": "r²SCAN", "program": "dft", "energy_above_hull_meV_per_atom": 73, "magnetic_order": "none"}, "notes_on_the_results": {"notes": ["The plasma frequency is 3.56 eV in the ab plane and 3.09 along c, with a root mean square of 3.41. On their own k-mesh, these sums have 0.31 states per eV and atom at the Fermi level.", "The resistivity times λ is 23.7 × 10⁻¹⁶ Ω m² in the ab plane and 30.4 along c, with a harmonic mean of 25.6."]}, "run_times": {"this_property": ["r²SCAN single point with band energies, 7 runs (16 atoms, 5×5×5 k-mesh): from 6 s (bands at 32 k-points) to 50 s (bands at 417 k-points) on 16 vCPUs, summing to 3.8 min.", "BoltzTraP2, band interpolation and Boltzmann transport, 4 runs (16 atoms, 4 bands): from 3 s (32 irreducible k-points) to 4 s (417 irreducible k-points) on 4 vCPUs (Intel Xeon), summing to 14 s.", "Together these used 61 vCPU-minutes."]}}